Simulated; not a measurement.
{"formula": "SnTe3O8", "space_group": "Ia-3", "property": "refractive index and optical absorption", "method": {"name": "r²SCAN by independent particles, moved to HSE06's gap, without excitons, local fields, phonons or spin–orbit coupling", "program": "dft", "known_error": "In our tests on 54 crystals with direct gaps over 1.2 eV, it missed the refractive index measured below the gap by 3% on average, while Abbe numbers were about a quarter too high, and absorption near the edge was often only half the measured."}, "notes": ["If p, d or f levels of Te form a band edge, spin–orbit coupling mixes them, which can brighten a weak or forbidden transition, though not one that parity forbids.", "The remaining notes are on the crystal's structure and ground state.", "The gap in r²SCAN is typically 20 to 30% too narrow, by our tests."], "values": {"refractive_index_at_long_wavelengths": 2.05, "electronic_permittivity": 4.2, "refractive_index_at_589_nm": 2.1, "abbe_number": 27, "onset_of_direct_absorption_at_1_per_μm_eV": 4.79, "onset_above_band_gap_eV": 0.14, "onset_of_direct_absorption_at_10_per_μm_eV": 4.98, "direct_absorption_at_589_nm_per_μm": 0, "efficiency_of_an_ideal_solar_cell_0.5_μm_thick_by_direct_absorption_percent": 0.0}, "structure": {"cell": {"a": 11.256}, "sites": [["Sn", "8a", 0, 0, 0], ["Te", "24d", 0.2024, 0, 0.25], ["O", "16c", 0.1662, 0.1662, 0.1662], ["O", "48e", 0.0674, 0.1391, 0.5966]], "relaxed_in": "r²SCAN", "starting_structure": "a measured one from the Crystallography Open Database"}, "ground_state": {"method": "r²SCAN", "program": "dft", "energy_above_hull_meV_per_atom": 0, "magnetic_order": "none"}, "notes_on_the_results": {"notes": ["Every transition is moved up by 0.82 eV, which makes the least direct gap 4.65 eV, as in HSE06. That is also its band gap.", "The transition across r²SCAN's least direct gap, at H, is forbidden or nearly so: its Kane energy 2|p|²/m is under 0.01 eV. The first transition at that point whose mean Kane energy is 1 eV or more lies 0.15 eV higher.", "Up to 12 eV, the mean ε₂, smoothed by 0.1 eV, has peaks of 2.5 at 5.1 eV and 6.9 at 6.7 eV.", "The onsets share the error of HSE06's gap. In our tests on crystals other than halides to which it gave 4 to 6 eV, HSE06 missed 14 measured band gaps by 0.4 eV on average, nearly always too narrow, and 28 edges of absorption by as much, either way."]}, "run_times": {"this_property": ["HSE06 single point with band energies (48 atoms, 2×2×2 k-mesh, bands at 1 k-point): 53 s on 16 vCPUs (AMD EPYC).", "r²SCAN single point with independent-particle optics (48 atoms, 3×3×3 k-mesh, 149 empty bands, k·p interpolation between the k-points): 5.6 min on 16 vCPUs (AMD EPYC).", "r²SCAN single point with independent-particle optics (48 atoms, 3×3×3 k-mesh, 1 k-point for the optics, 84 empty bands): 50 s on 4 vCPUs (AMD EPYC).", "Together these used 1.8 vCPU-hours."]}}